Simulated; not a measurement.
{"formula": "Ti6PdIn", "space_group": "Pm-3", "property": "electric field gradients and quadrupole couplings", "method": {"name": "r²SCAN", "program": "our DFT code", "known_error": "In our tests on 74 crystals, none a known magnet or with a U, 83 quadrupole couplings lay typically 10% from the measured ones, but small ones can be far off, and in four salts with nearly degenerate d orbitals Fe's Mössbauer splittings were mostly 1.6 to 3 times too large."}, "notes": ["The gradients are for atoms at rest. Vzz is the tensor's principal value of largest size. A coupling is the size of eQVzz/h, for the isotope's tabulated quadrupole moment Q (Stone, IAEA, INDC(NDS)-0833, 2021).", "Spin–orbit coupling is left out, which can move the gradients at and beside In. In our tests it moved some heavy elements' by next to nothing, and Bi's in Bi₂Se₃ by over half.", "The gradient at Pd is what is left of large parts that cancel. In our repeats of gradients over 0.3 × 10²¹ V/m² that passed our other checks, our DFT code's and VASP's sizes differed by over a quarter at 3 of 36 sites of Pd and 12 of 55 of Pt.", "The gradients are those of the magnetic state, whose order, uneven filling of the orbitals or slight distortion can give a site a gradient or an asymmetry that the structure's symmetry forbids. Where it makes a site's atoms differ, the largest is given. An NQR line leaves out the hyperfine field of that order, which would split it."], "caution": "Some of these results are doubtful; see the notes after them.", "values": {"sites": {"Ti": {"Vzz_1e21_V_per_m2": 3.07, "asymmetry": 0.84, "Vzz_axis": "along ⟨100⟩ (towards a neighbouring Ti)", "isotope": "49Ti", "quadrupole_coupling_size_MHz": 18.3, "highest_NQR_line_MHz": 3.63}, "Pd": {"Vzz_1e21_V_per_m2": -0.23, "asymmetry": 0.0, "isotope": "105Pd", "quadrupole_coupling_size_MHz": 3.72, "highest_NQR_line_MHz": 1.12}, "In": {"Vzz_1e21_V_per_m2": 0.86, "asymmetry": 0.0, "isotope": "115In", "quadrupole_coupling_size_MHz": 16.1, "highest_NQR_line_MHz": 2.69}}}, "structure": {"cell": {"a": 5.143}, "sites": [["Ti", "6f", 0.2402, 0, 0.5], ["Pd", "1a", 0, 0, 0], ["In", "1b", 0.5, 0.5, 0.5]], "relaxed_in": "r²SCAN", "starting_structure": "a calculated one from the Open Quantum Materials Database"}, "ground_state": {"method": "r²SCAN", "program": "our DFT code", "energy_above_hull_meV_per_atom": 24, "magnetic_order": "antiferromagnetic"}, "notes_on_the_results": {"notes": ["At Pd and In, a coarser mesh of k-points may change the gradient by up to a quarter, or by 0.04 × 10²¹ V/m² where it is small.", "Where the asymmetry is near 1, Vzz's sign and axis say little.", "The remaining notes are on the crystal's structure and ground state.", "DFT often gives a metal weak moments that the real one lacks, so this one's may not be real."]}, "run_times": {"this_property": ["Our DFT code, r²SCAN single point with electric field gradients, 2 runs (16 atoms, spin-polarised): 29 s (7×7×7 k-mesh) and 61 s (9×9×9 k-mesh) on 16 vCPUs (AMD EPYC)."]}}